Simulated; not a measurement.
{"formula": "CrTe2", "space_group": "C2/m", "property": "relaxed structure and ground state", "method": {"name": "RPBE", "program": "dft", "in_general": "The crystal is relaxed with density functional theory in a plane-wave PAW code, using RPBE, a GGA functional, with spin. DFT starts from a learned potential's guess (PET-MAD or PET-OMat) where that lies near the starting structure, and from the starting structure too where the guess goes far. A few collinear magnetic orders are tried wherever a moment survives, and the relaxation keeps the starting symmetry unless such an order lowers it. All this is at 0 K, for perfectly ordered crystals, without zero-point energy, spin–orbit coupling, a Hubbard U or long-range dispersion forces.", "caveats": ["The ground state's runs didn't search the filling of the open d or f shell, so a state of lower energy, perhaps with a gap, may have been missed."]}, "caution": "Some of these results are doubtful; see the notes after them.", "values": {"volume_Å3_per_atom": 36.23, "density_g_per_cm3": 4.69, "formation_energy_eV_per_atom": -0.22, "band_gap_eV": 0.0, "magnetic_order": "antiferromagnetic", "net_spin_moment_μB_per_formula_unit": 0.0, "largest_atomic_spin_moment_μB": 2.7}, "structure": {"cell": {"a": 6.131, "b": 3.798, "c": 9.338, "beta": 90.3}, "sites": [["Cr", "2a", 0, 0, 0], ["Te", "4i", 0.3414, 0, 0.8154]], "relaxed_in": "RPBE", "starting_structure": "a calculated one from the Materials Project", "before_relaxation": {"space_group": "P-3m1", "cell": {"a": 3.863, "c": 6.2}, "sites": [["Cr", "1a", 0, 0, 0], ["Te", "2d", "1/3", "2/3", 0.2479]]}}, "notes_on_the_results": {"notes": ["Relaxed CrTe₂: space group C2/m, 3 atoms in the primitive cell, 36.23 Å³ per atom, 4.69 g/cm³", "The crystal began in space group P-3m1 with 3 atoms in the primitive cell, and lost some of that symmetry.", "Neighbours: Cr has 6 Te (2 at 2.72 and 4 at 2.74 Å) [CrTe₆ octahedron, angles 83 to 97°]. Te has 3 Cr (1 at 2.72 and 2 at 2.74 Å). The shortest Cr–Cr distance is 3.61 Å.", "The strongest bonds, judged by their lengths, form layers, and the shortest contact between those is Te–Te at 6.21 Å.", "Formation energy: −0.220 eV per atom, from antiferromagnetic bcc Cr (space group Im-3m) and trigonal Te (space group P3_121).", "Magnetism: antiferromagnetic, with no net moment. Spins are opposed in all of the Cr–Cr pairs at 3.61 Å and in none at 3.80 Å. The moments within atomic spheres, whose radii are about 0.4 of each atom's shortest bond and so grow with it, are Cr ±2.70, Te ±0.03 μB.", "This is the lowest state found from 16 collinear starts. On one structure from earlier in the search, far from the final one, rougher runs with fewer k-points give the states these energies in meV per Cr, by the share of Cr–Cr pairs that are opposed: this order (2/3 at 3.67 Å and all at 9.34 Å), −27; 2/3 at 3.67 Å and none at 9.34 Å, −27; parallel, 0; none at 3.67 Å and all at 9.34 Å, +0.1. With each relaxed and with the full k-points, this state lies 59 meV per Cr below parallel spins.", "This order ends lower than in the list, after a relaxation that strains the crystal by up to 3.7% and shifts atoms by up to 0.05 Å.", "A start with parallel spins that is relaxed from this order's structure ends 35 meV per Cr above it. So the larger difference holds a change of structure, and isn't counted as a coupling of the spins.", "Band gap (RPBE): none, so it is a metal. The density of states at the Fermi level, averaged over about 0.1 eV, is 0.41 per eV per atom."], "on_the_method": {"caveats": ["Its layers, chains or molecules are all but unbound in this functional, so its volume probably depends on where the relaxation stopped."]}}, "run_times": {"this_calculation": ["RPBE single point, 18 runs: from 3 s (3 atoms, 144 k-points, spin-polarised) to 11 s (6 atoms, 288 k-points, spin-polarised, light settings) on 4 vCPUs (AMD EPYC), summing to 99 s.", "RPBE single point, 3 runs (12 atoms, 144 k-points, spin-polarised, light settings): 6 to 12 s each on 16 vCPUs (AMD EPYC), summing to 30 s.", "RPBE relaxation, 3 runs (spin-polarised): from 6 s (3 atoms, 576 k-points, 2 steps) to 12 s (6 atoms, 300 k-points, 8 steps) on 4 vCPUs (AMD EPYC), summing to 29 s.", "RPBE relaxation, 8 runs (spin-polarised): from 6 s (6 atoms, 160 k-points, 2 steps) to 27 s (6 atoms, 480 k-points, 5 steps) on 16 vCPUs, summing to 2.0 min.", "RPBE single point with band energies (6 atoms, 405 k-points, bands at 282 k-points, spin-polarised): 10 s on 16 vCPUs (AMD EPYC).", "Together these used 51 vCPU-minutes."]}}